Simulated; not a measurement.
{"formula": "K2Mn3(HPO3)4", "space_group": "R-3m", "property": "effective masses", "method": {"name": "r²SCAN+U without spin–orbit coupling or phonons, as the bare bands' conductivity masses, averaged over each edge's carriers at 300 K", "program": "The DFT code and BoltzTraP2 26.3.1"}, "notes": ["A carrier's mass is the harmonic mean over directions.", "The distance to the next band is the least at one k-point, among the states within 0.1 eV of the edge.", "The masses are averaged over magnetic domains.", "The moments are held in their order, which a real crystal may have lost at 300 K. Another order, even of nearly the same energy, can halve or double a heavy mass.", "Values are capped at 50 mₑ. A heavier mass is only rough, and the interpolation's noise can make it far too light.", "These masses can depend strongly on the U, and with the same U two codes differed by a quarter in one of our tests. Real carriers in such a crystal may hop as small polarons, which are left out.", "The remaining notes are on the crystal's structure and ground state.", "In our tests on oxides of divalent Mn or Ni, the gap in r²SCAN with a U was mostly too narrow, by up to 1.8 eV.", "r²SCAN+U can choose the wrong magnetic order, or give one to a crystal that really has none."], "caution": "Some of these results are doubtful; see the notes after them.", "structure": {"cell": {"a": 5.452, "c": 35.162}, "sites": [["K", "6c", 0, 0, 0.1868], ["Mn", "3a", 0, 0, 0], ["Mn", "6c", 0, 0, 0.0847], ["H", "6c", 0, 0, 0.3438], ["H", "6c", 0, 0, 0.4019], ["P", "6c", 0, 0, 0.304], ["P", "6c", 0, 0, 0.4417], ["O", "18h", 0.1547, 0.8453, 0.5455], ["O", "18h", 0.1564, 0.8436, 0.7077]], "relaxed_in": "r²SCAN+U (U = 1.7 eV on Mn)", "starting_structure": "a measured one from the Crystallography Open Database"}, "values": {"electron_mass_mₑ": 9.0, "electron_masses_by_direction_mₑ": {"in the ab plane": 6.1, "along c": "over 50"}, "electron_density_of_states_mass_mₑ": 5.1, "effective_density_of_conduction_states_at_300_K_per_cm3": 2.9e+20, "distance_to_the_next_conduction_band_of_its_spin_eV": 0.22, "hole_mass_mₑ": 26, "hole_masses_by_direction_mₑ": {"in the ab plane": 18, "along c": "over 50"}, "hole_density_of_states_mass_mₑ": 14, "effective_density_of_valence_states_at_300_K_per_cm3": 1.3e+21, "distance_to_the_next_valence_band_of_its_spin_eV": 0.01}, "ground_state": {"method": "r²SCAN+U", "program": "dft", "energy_above_hull_meV_per_atom": 0, "magnetic_order": "antiferromagnetic"}, "notes_on_the_results": {"notes": ["Electrons: 6.08 mₑ in the ab plane and 220 along c, with a harmonic mean of 9.00. Their density-of-states mass, with all bands and valleys, is 5.14 mₑ. At the edge's own wavevector, the next band of its spin lies 0.24 eV higher. Among the states within 0.1 eV of the edge, that vertical distance falls to about 0.22 eV.", "Holes: 18.0 mₑ in the ab plane and 400 along c, with a harmonic mean of 26.5. Their density-of-states mass, with all bands and valleys, is 14.0 mₑ. At the edge's own wavevector, the next band of its spin lies 0.04 eV lower. Among the states within 0.1 eV of the edge, that vertical distance falls to about 0.01 eV.", "The magnetic cell is twice as large as the crystal's primitive cell. That folds the bands, so the next band can be the same one, brought from another wavevector."], "on_the_method": {"known_error": "We have no test on magnets or on bands as narrow as its electrons' and holes', whose masses depend strongly on the functional and the U, and whose real carriers often hop as small polarons."}}, "run_times": {"this_property": ["r²SCAN+U single point with band energies, 6 runs (50 atoms, 100 k-points, spin-polarised): from 61 s (bands at 33 k-points) to 2.7 min (bands at 160 k-points) on 16 vCPUs (AMD EPYC), summing to 12 min.", "BoltzTraP2, band interpolation and Boltzmann transport (50 atoms, 20 bands, 79 irreducible k-points): 6 s on 4 vCPUs (AMD EPYC).", "Together these used 3.3 vCPU-hours."]}}